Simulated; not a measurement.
{"formula": "Sr3MgIn", "space_group": "Cmcm", "property": "optical response and colour of a metal", "method": {"name": "r²SCAN", "program": "dft", "known_error": "In our tests on 21 metals, its reflectance near 633 nm missed the measured one by 4 percentage points in the median, but by 19 to 28 in copper, TiN and AuAl₂, and in an earlier test by 38 in VN."}, "notes": ["The spectrum is that of independent particles, without local fields or spin–orbit coupling. The free electrons' damping isn't calculated, but taken as 0.1 eV. The transitions between bands are smeared by 0.1 eV, and their lifetimes, which would smooth peaks and dips, are left out.", "A reflectance is a flat surface's at normal incidence, and the colour is that of its mirror reflection in daylight. They and ε are means over polarisations. The film is free-standing and has that mean ε, and the sunlight is AM1.5G. The sphere is far smaller than the wavelength, and a value for a range is a mean over photon energy. The dip is the lowest clear local minimum from 390 to 750 nm, and its place is only rough.", "The lowest plasmon is taken as the first energy at which ε₁ rises through zero with an ε₂ under 2, or under 5 if that zero is sharp. The strongest peak of energy loss can lie far higher. Over 8 eV ε₁ often grazes zero, so the plasmon can be many eV wide, and another zero could have counted. Its energy hasn't been tested against measurement."], "values": {"unscreened_plasma_energy_of_free_electrons_eV": 2.44, "least_unscreened_plasma_energy_over_polarisations_eV": 2.35, "polarisation_of_plasmon_and_onset": "none, as they are those of the mean ε", "lowest_plasmon_eV": 9.38, "interband_onset_eV": null, "reflectance_percent": {"450 nm": 56, "550 nm": 52, "633 nm": 59, "650 nm": 62}, "permittivity_at_633_nm": {"ε1": -5.8, "ε2": 7.4}, "dip_in_reflectance": {"wavelength_nm": 580, "reflectance_percent": 50}, "interband_ε2": {"0.5 eV": 83, "0.75 eV": 45, "1 eV": 27, "1.25 eV": 20, "1.5 eV": 15, "2 eV": 7.3, "3 eV": 4.9, "5 eV": 1.7}, "plasmonic_quality_−ε1/ε2_at_633_nm": 0.79, "colour_CIELAB": {"L*": 78, "a*": 2, "b*": -2, "C*": 3}, "sunlight_absorbed_by_an_opaque_piece_percent": 37, "daylight_through_a_10_nm_film_percent": 44, "width_of_hyperbolic_range_eV": 0.0, "absorption_of_a_small_sphere_in_water_um2_per_um3": {"400 to 700 nm": 38, "700 to 1350 nm": 6.8}, "mean_interband_ε2_from_800_to_2500_nm": 35}, "structure": {"cell": {"a": 5.854, "b": 22.646, "c": 5.851}, "sites": [["Sr", "4c", 0, 0.0731, 0.25], ["Sr", "4c", 0, 0.2498, 0.25], ["Sr", "4c", 0, 0.4269, 0.25], ["Mg", "4c", 0, 0.6612, 0.25], ["In", "4c", 0, 0.8397, 0.25]], "relaxed_in": "r²SCAN", "starting_structure": "a calculated one from the Alexandria database"}, "ground_state": {"method": "r²SCAN", "program": "dft", "energy_above_hull_meV_per_atom": 45, "magnetic_order": "none"}, "notes_on_the_results": {"notes": ["The free electrons' plasma energy is 2.44 eV (2.3 along a, 2.6 along b and 2.4 along c). With the transitions between bands, the lowest plasmon lies at 9.38 eV, where the mean ε₁ rises through zero and ε₂, with the free electrons' part, is 0.34.", "The mean ε₂ of the transitions between bands is already over 1 at 0.3 eV, the lowest energy that is looked at, so no onset is given. A clear window, in which it stays under 1 just above the plasmon, is looked for only where the plasmon lies under 5 eV.", "At 633 nm, depending on the polarisation, it reflects 61% along a, 56% along b and 60% along c, a contrast of 4 points by the unrounded values.", "Between 0.5 and 5 eV, a small sphere of it in water absorbs with its most prominent peak at 4.79 eV, where its cross-section for each volume is 192 μm² per μm³ and ε is −2.7 + 2.0i for the polarisation that absorbs most. The sphere's plasmon needs ε₁ near −3.5 and a small ε₂.", "From 0.38 eV to 0.52 eV, ε₁ is negative for one polarisation and positive for another. But to count as hyperbolic it has to be larger in size than ε₂ in both, and no such range is 0.05 eV wide. Within that stretch it comes nearest at 0.48 eV, where ε is −6.9 + 91i along a, −47 + 84i along b and 7.9 + 91i along c."]}, "run_times": {"this_property": ["r²SCAN single point with independent-particle optics (10 atoms, 160 k-points, 40-point k-mesh for the optics, 186 bands, k·p interpolation between the k-points): 2.2 min on 4 vCPUs (AMD EPYC)."]}}